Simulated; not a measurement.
{"formula": "CaNi4Ir2", "space_group": "I4/mmm", "property": "relaxed structure and formation energy", "method": {"name": "r²SCAN", "program": "dft", "known_error": "On magnetic metals in our tests, it missed measured formation enthalpies by 0.08 eV per atom and volumes by 2% on average. Its competing phases and elements may have used any of our builds. Put on one zero, their energies agreed within 0.13 meV per atom in nine of ten, but about one magnetic run in fifty ended in another state."}, "notes": ["A learned potential took the relaxation's first steps, and DFT finished it. No distortion of lower symmetry was looked for, except any that an order of spins or orbitals brings, so the crystal may be unstable against one.", "The values with spin–orbit coupling rest on a further run, with no atom moved and the spins started along c. All the others leave it out.", "The hull is built from a list of measured and predicted phases of these elements, in the same method. Most of those were relaxed by a learned potential and then loosely by DFT, which in a few left the potential's cell as it was.", "In our tests the cohesive energies of 22 transition metals missed by 0.4 eV per atom on average, and a compound carries its elements' errors in proportion.", "The states at the Fermi level are averaged over about 0.1 eV.", "The formation energy is relative to fcc Ca, ferromagnetic fcc Ni and fcc Ir.", "Our list of phases has no other structure of this formula, so none was compared."], "caution": "Some of these results are doubtful; see the notes after them.", "values": {"formation_energy_eV_per_atom": -0.131, "energy_above_hull_meV_per_atom": 102, "cohesive_energy_eV_per_atom": 5.12, "band_gap_eV": 0.0, "states_at_fermi_level_per_eV_per_atom": 0.69, "unenhanced_sommerfeld_coefficient_mJ_per_K2_per_mol_of_atoms": 1.64, "density_g_per_cm3": 11.39, "volume_Å3_per_atom": 13.74, "magnetic_order": "antiferromagnetic", "kind_of_order_is_decided_in_this_method": false, "net_moment_μB_per_formula_unit": 0.0, "formation_energy_with_spin_orbit_eV_per_atom": -0.139, "band_gap_with_spin_orbit_eV": 0.0, "states_at_fermi_level_with_spin_orbit_per_eV_per_atom": 0.79, "dimensions_of_bonding": 3, "is_polar": false, "nearest_neighbours_Å": {"Ni–Ni": 2.38, "Ir–Ir": 2.53, "Ca–Ni": 2.68}, "neighbours": {"Ca": "12 Ni (4 at 2.68 and 8 at 3.04 Å)", "Ni": "4 Ni (2 at 2.38 and 2 at 2.72 Å), 4 Ir at 2.57 Å and 3 Ca (1 at 2.68 and 2 at 3.04 Å)", "Ir": "2 Ir at 2.53 Å and 8 Ni at 2.57 Å"}, "shortest_distances_of_other_pairs_Å": {"Ca–Ir": 3.33}, "lowest_mixture_of_other_formulas": [{"formula": "Ni", "share_of_atoms": 0.571}, {"formula": "CaIr2", "space_group": "P6_3/mmc", "share_of_atoms": 0.429, "formation_energy_eV_per_atom": -0.545, "structure_is_by_analogy": true}], "energy_above_that_mixture_meV_per_atom": 102}, "structure": {"cell": {"a": 6.167, "c": 5.057}, "sites": [["Ca", "2a", 0, 0, 0], ["Ni", "8h", 0.3069, 0.3069, 0], ["Ir", "4d", 0, 0.5, 0.25]], "relaxed_in": "r²SCAN", "before_relaxation": {"source": "a calculated one from the Alexandria database", "space_group": "I4/mmm", "cell": {"a": 6.226, "c": 5.102}, "sites": [["Ca", "2a", 0, 0, 0], ["Ni", "8h", 0.3071, 0.3071, 0], ["Ir", "4d", 0, 0.5, 0.25]]}}, "notes_on_the_results": {"notes": ["The magnetic order is undecided, since the lowest states are too close to rank with confidence. Only some starts reach its moments, and DFT often gives such a metal moments that the real one lacks, so this one's may not be real.", "Spin–orbit coupling takes its largest spin moment from 0.33 to 0.23 μB."]}, "run_times": {"relaxation_and_ground_state": ["The learned potential PET-OMat, first guess at the structure, which DFT may not use (7 atoms): 10 s on 4 vCPUs (AMD EPYC).", "r²SCAN single point, 14 runs: from 7 s (7 atoms, 7×7×7 k-mesh, light settings) to 69 s (14 atoms, 180 k-points, spin-polarised, light settings) on 4 vCPUs (Intel Xeon), summing to 5.0 min.", "r²SCAN single point, 5 runs (14 atoms, spin-polarised): from 13 s (180 k-points, light settings) to 28 s (500 k-points) on 16 vCPUs (AMD EPYC), summing to 88 s.", "r²SCAN relaxation, 2 runs (7 atoms, 360 k-points, 6 steps): 13 to 14 s each on 4 vCPUs (Intel Xeon).", "r²SCAN relaxation (14 atoms, 180 k-points, spin-polarised, 5 steps): 20 s on 16 vCPUs (AMD EPYC).", "r²SCAN single point with band energies (14 atoms, 500 k-points, bands at 138 k-points, spin-polarised): 44 s on 16 vCPUs (AMD EPYC).", "r²SCAN single point with density of states (14 atoms, 108 k-points, 864-point k-mesh for the density of states, spin-polarised): 17 s on 16 vCPUs (AMD EPYC).", "r²SCAN+SOC single point with density of states (14 atoms, 108 k-points, 864-point k-mesh for the density of states): 70 s on 16 vCPUs (AMD EPYC).", "Together these used 86 vCPU-minutes."]}}